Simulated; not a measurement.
{"formula": "Tl3CeBr2Cl6", "space_group": "P2/m", "property": "band gap", "method": {"name": "HSE06, without phonons or spin–orbit coupling", "program": "dft", "known_error": "In our three tests on gaps that end in an empty f level, HSE06 without spin–orbit coupling lay 0 to 1.1 eV above the measured optical gap."}, "notes": ["Coordinates of k are in the reciprocal axes of the conventional cell."], "caution": "Some of these results are doubtful; see the notes after them.", "structure": {"cell": {"a": 6.18, "b": 8.022, "c": 16.165, "beta": 90.36}, "sites": [["Tl", "1a", 0, 0, 0], ["Tl", "1f", 0, 0.5, 0.5], ["Tl", "4o", 0.4366, 0.231, 0.7469], ["Ce", "1e", 0.5, 0.5, 0], ["Ce", "1g", 0.5, 0, 0.5], ["Br", "2m", 0.2025, 0, 0.1363], ["Br", "2n", 0.1418, 0.5, 0.6955], ["Cl", "2m", 0.1998, 0, 0.6146], ["Cl", "2n", 0.2964, 0.5, 0.1394], ["Cl", "4o", 0.25, 0.2642, 0.9342], ["Cl", "4o", 0.3058, 0.2359, 0.4136]], "relaxed_in": "r²SCAN+rVV10", "starting_structure": "a calculated one from the Alexandria database"}, "values": {"band_gap_eV": 1.02, "gap_type": "direct", "valence_top_at": "zone-boundary point k = (0, 0.5, 0.5)", "conduction_bottom_at": "zone-boundary point k = (0, 0.5, 0.5)", "least_direct_gap_eV": 1.02, "band_gap_with_spin_orbit_eV": null}, "ground_state": {"method": "r²SCAN+rVV10", "program": "dft", "energy_above_hull_meV_per_atom": 81, "band_gap_eV": 0.25, "band_gap_with_spin_orbit_eV": 0.18, "magnetic_order": "none"}, "notes_on_the_results": {"notes": ["The conduction bands are as low at the zone-boundary point k = (0, 0.5, 0), to within 0.01 eV.", "HSE06 with spin–orbit coupling gave no result. The run with spin–orbit coupling didn't finish.", "Spin–orbit coupling, which is left out, may narrow this gap, or close or invert one so narrow.", "The remaining notes are on the crystal's structure and ground state.", "The crystal's relaxation began in space group C2/m with 12 atoms in the primitive cell, and didn't keep that symmetry."]}, "run_times": {"this_property": ["HSE06 single point with band energies, 2 runs (24 atoms): 3.3 min (8 k-points, bands at 4 k-points) and 6.5 min (18 k-points, bands at 6 k-points) on 32 vCPUs (Intel Xeon).", "HSE06+SOC single point with band energies (24 atoms, 18 k-points, bands at 3 k-points): 6.8 h on 8 vCPUs (Intel Xeon).", "HSE06+SOC single point with band energies, unfinished (24 atoms, 18 k-points, bands at 7 k-points): 10 h on 32 vCPUs (Intel Xeon).", "r²SCAN single point (24 atoms, 12 k-points): 33 s on 4 vCPUs (Intel Xeon).", "r²SCAN single point (24 atoms, 48 k-points): 19 s on 16 vCPUs (Intel Xeon).", "r²SCAN single point with band energies, 2 runs (24 atoms, 36 k-points): 35 s (bands at 31 k-points) and 52 s (bands at 82 k-points) on 16 vCPUs (Intel Xeon).", "r²SCAN+SOC single point with band energies (24 atoms, 24 k-points, with a search for the band edges over many further k-points): 66 s on 16 vCPUs (Intel Xeon).", "Together these used 381 vCPU-hours.", "Of these, the runs added for a study of the band edges with spin–orbit coupling (methods run: r²SCAN, r²SCAN+SOC) used 48 vCPU-minutes.", "A calculation may also rest on runs that weren't added for it."]}}